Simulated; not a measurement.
{"formula": "BaNb2O3(AsO4)2", "space_group": "R-3m", "property": "large polarons", "method": {"name": "r²SCAN, by Fröhlich's model and Feynman's solution of it, from the band masses, the Born charges and the vibrations at Γ", "program": "dft", "known_error": "In our tests on six simple semiconductors and halides, the electrons' coupling lay within 20% of the value that follows from measurements in five (listed by Devreese, arXiv:cond-mat/0004497) and was half of it in CuCl (whose measured phonon we took from memory), and holes, edges of d or f bands and compounds of Pb, Bi or Po weren't tested."}, "notes": ["Spin–orbit coupling is left out. Where an edge is made of the levels of As, other than s levels, it can change that carrier's mass severalfold, and the other values change with the mass.", "Masses are in electron masses, at the polar phonons' energy from each band edge, and α is the Fröhlich coupling. The model leaves out short-range forces, which can trap a carrier whatever its α.", "Here k is in the reciprocal vectors of the cell that is given.", "The remaining notes are on the crystal's structure and ground state.", "The gap in r²SCAN is typically 20 to 30% too narrow, by our tests."], "caution": "Some of these results are doubtful; see the notes after them.", "values": {"electron_frohlich_coupling": null, "electron_polaron_binding_meV": null, "electron_polaron_mass_m_e": null, "hole_frohlich_coupling": null, "hole_polaron_binding_meV": null, "hole_polaron_mass_m_e": null, "mean_longitudinal_polar_phonon_meV": null}, "structure": {"cell": {"a": 5.463, "c": 28.889}, "sites": [["Ba", "3a", 0, 0, 0], ["Nb", "6c", 0, 0, 0.1304], ["As", "6c", 0, 0, 0.3977], ["O", "6c", 0, 0, 0.3406], ["O", "9d", 0.5, 0, 0.5], ["O", "18h", 0.1652, 0.8348, 0.0844]], "relaxed_in": "r²SCAN", "starting_structure": "a calculated one, made by putting other elements into a structure from the Materials Project or the Crystallography Open Database and relaxing it with the learned potential PET-OMat"}, "ground_state": {"method": "r²SCAN", "program": "dft", "energy_above_hull_meV_per_atom": 9, "magnetic_order": "none"}, "notes_on_the_results": {"notes": ["A vibration at Γ is imaginary, at 79i cm⁻¹, so the crystal would distort. That vibration's kinetic energy is 100% O.", "ε∞ is 3.93. What follows is for the undistorted crystal, and leaves out any vibration that stays imaginary with the long wave's own field. By the others, 1/ε∞ − 1/ε₀, as a mean over directions, is 0.233. The longitudinal polar modes that screen most lie between 33 and 119 meV. One mean stands for them only roughly. Of all this, only ε∞ counts as a value.", "Electrons, at Γ: the conductivity mass is 0.86, and α uses ⟨√m⟩² = 1.1. Summed over the polar modes, α is 3.54, and with a mean phonon of 69 meV the length √(ħ/2mω) is 7.2 Å. The polaron is bound by 255 meV, and its mass is 3.0. With the band's anisotropy, the coupling is taken to add to the polaron's mass as α = 4.75 would in a round band. By direction and band, the masses run from about 0.55 to 6.2 or more, so one mass stands for them only roughly. None of these numbers for the electrons counts as a value, since the crystal would distort.", "Holes, at Γ: the conductivity mass is 2.2, and α uses ⟨√m⟩² = 3.0, over 2 bands. Summed over the polar modes, α is 5.81, and with a mean phonon of 71 meV the length √(ħ/2mω) is 4.2 Å. The polaron is bound by 459 meV, and its mass is 26. With the band's anisotropy, the coupling is taken to add to the polaron's mass as α = 6.78 would in a round band. The bands' mixing, which is left out, would make the polaron heavier. By direction and band, the masses run from about 1.0 to 19 or more, so one mass stands for them only roughly. The polaron's binding and mass are unsure, since so strongly coupled a carrier may well trap itself and hop, which a large polaron's model doesn't describe. None of these numbers for the holes counts as a value, since the crystal would distort, and since in r²SCAN another valley at a point near k = (0.31, 0.31, 0.06), or a flat stretch of the band, lies within 0.05 eV of their edge, and the model leaves that out."]}, "run_times": {"this_property": ["r²SCAN DFPT Γ-point phonons, permittivity and Born charges with their ground state (16 atoms, 64 k-points, further k-points of its own for the field's response): 71 s on 16 vCPUs (Intel Xeon).", "r²SCAN single point with band energies (16 atoms, 49 k-points, bands at 56 k-points): 8 s on 16 vCPUs (Intel Xeon).", "r²SCAN single point with band energies, 2 runs (16 atoms, 49 k-points, bands at 15 k-points): 9 s each on 4 vCPUs (Intel Xeon).", "Together these used 22 vCPU-minutes."]}}